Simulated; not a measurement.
{"formula": "Cs2HfTe3O12", "space_group": "R-3m", "property": "band gap", "method": {"name": "HSE06, without phonons or spin–orbit coupling, but for the values that name the coupling", "program": "dft", "known_error": "In our tests on 150 semiconductors to which it gave 1 to 4 eV, HSE06 missed the measured gap by 0.3 eV on average, and was up to about 1 eV too narrow in ionic ones."}, "notes": ["HSE06's band edges were sought on its k-mesh, at points where the ground state's bands lie at or near their edges, and where its own levels pointed to a narrower gap. So a place that symmetry doesn't fix is usually taken from those bands, and is only rough.", "The change that spin–orbit coupling makes to the gap is from HSE06 made self-consistent with it.", "Coordinates of k are in the reciprocal axes of the conventional cell."], "structure": {"cell": {"a": 7.255, "c": 18.166}, "sites": [["Cs", "6c", 0, 0, 0.3737], ["Hf", "3a", 0, 0, 0], ["Te", "9d", 0.5, 0, 0.5], ["O", "18h", 0.1304, 0.8696, 0.1882], ["O", "18h", 0.1331, 0.8669, 0.9337]], "relaxed_in": "r²SCAN", "starting_structure": "a calculated one from the Alexandria database"}, "values": {"band_gap_eV": 3.38, "gap_type": "indirect", "valence_top_at": "near k = (0.2, 0, 1.4)", "conduction_bottom_at": "Γ", "least_direct_gap_eV": 3.86, "least_direct_gap_at": "Γ", "band_gap_with_spin_orbit_eV": 3.39, "least_direct_gap_with_spin_orbit_eV": 3.87}, "ground_state": {"method": "r²SCAN", "program": "dft", "energy_above_hull_meV_per_atom": 0, "band_gap_eV": 2.34, "band_gap_with_spin_orbit_eV": 2.35, "magnetic_order": "none"}, "run_times": {"this_property": ["HSE06 single point with band energies, 2 runs (18 atoms): 12 s (16 k-points, bands at 1 k-point) and 37 s (50 k-points, bands at 3 k-points) on 16 vCPUs (AMD EPYC).", "HSE06+SOC single point with band energies (18 atoms, 16 k-points, bands at 1 k-point): 95 s on 32 vCPUs (AMD EPYC).", "Together these used 64 vCPU-minutes."]}}